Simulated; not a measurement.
{"formula": "Sc2IrGa5", "space_group": "I4/mmm", "property": "Mössbauer parameters", "of": {"nucleus": "193Ir"}, "method": {"name": "r²SCAN", "program": "dft", "known_error": "These runs use's own PAW data, which differ from the ground state's."}, "notes": ["Spin–orbit coupling is left out, which can move the gradients at and beside Ir. In our tests it moved some heavy elements' by next to nothing, and Bi's in Bi₂Se₃ by over half."], "values": {"sites": {"Ir": {"isomer_shift_mm_per_s": 0.21, "quadrupole_splitting_mm_per_s": 0.51, "Vzz_1e21_V_per_m2": 3.34, "asymmetry": 0, "Vzz_axis": "along c"}}}, "structure": {"cell": {"a": 5.654, "c": 8.107}, "sites": [["Sc", "4c", 0, 0.5, 0], ["Ir", "2a", 0, 0, 0], ["Ga", "2b", 0, 0, 0.5], ["Ga", "8f", 0.25, 0.25, 0.25]], "relaxed_in": "r²SCAN", "starting_structure": "a calculated one from the Alexandria database"}, "ground_state": {"method": "r²SCAN", "program": "dft", "energy_above_hull_meV_per_atom": 129, "magnetic_order": "none"}, "notes_on_the_results": {"notes": ["The parameters are for atoms at rest. Velocities are for the γ ray of 73 keV. The splitting has the sign of eQVzz, for the ground level's tabulated quadrupole moment Q of +751 mb (Stone, IAEA, INDC(NDS)-0833, 2021).", "At Ir, a coarser mesh of k-points changes the quadrupole splitting by 0.04 mm/s.", "By Löwdin's projections in the DFT code, Ir's d orbitals hold 8.08 electrons, and dxy + dx²−y² − (dxz + dyz)/2 − dz² is 0.00, with z along the axis of Vzz. These counts move charge from anions to cations, so they compare only between sites with like neighbours, and to about 0.03 electron. A positive imbalance makes Vzz more positive, but uneven p orbitals, which aren't counted, often outweigh it.", "The isomer shift is against Ir metal, from the density at the nucleus by a straight line that is fitted to the measured shifts of 7 sites. So few sites make the known error itself unsure, and five of them are complex ions, which we calculated in salts of our own choice."]}, "run_times": {"this_property": ["r²SCAN single point with electric field gradients (8 atoms, 15×15×15 k-mesh): 40 s on 4 vCPUs (Intel Xeon).", "r²SCAN single point with electric field gradients on a coarser k-mesh as a check (8 atoms, 11×11×11 k-mesh): 15 s on 4 vCPUs (Intel Xeon).", "r²SCAN single point (8 atoms, 9×9×9 k-mesh): 30 s on 4 vCPUs (Intel Xeon).", "Together these used 5.7 vCPU-minutes."]}}